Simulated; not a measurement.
{"formula": "Cu3(TeO3)2Cl2", "space_group": "C2/m", "property": "refractive index and optical absorption", "method": {"name": "r²SCAN+rVV10 by independent particles, moved to HSE06's gap, without excitons, local fields, phonons or spin–orbit coupling", "program": "dft", "known_error": "We have no test on magnets, and in our tests on 54 other crystals with direct gaps over 1.2 eV, it missed the refractive index measured below the gap by 3% on average."}, "notes": ["The onsets share the error of HSE06's gap. In our tests on nine magnetic oxides of copper, HSE06's gap was always wider than the measured one, by 1.4 eV on average.", "The remaining notes are on the crystal's structure and ground state.", "r²SCAN binds monovalent Cu in oxides too weakly against divalent Cu and the metal, by about 0.1 eV for each Cu atom in our test against measurement. So it makes Cu₂O unstable against CuO and Cu, though the real one is stable. r²SCAN binds monovalent Cu in halides too weakly against divalent Cu and the metal, by 0.3 to 0.5 eV for each Cu atom in our tests against measurement. So it makes the real CuCl, CuBr and CuI unstable, and halides with less Cu too stable.", "Without a U, the gap in r²SCAN+rVV10 of a compound with moments on an open d shell can be several times too narrow.", "r²SCAN+rVV10 can choose the wrong magnetic order, or give one to a crystal that really has none."], "caution": "Some of these results are doubtful; see the notes after them.", "values": {"refractive_index_at_long_wavelengths": 2.04, "electronic_permittivity": 4.15, "refractive_index_at_589_nm": 2.12, "refractive_index_at_589_nm_by_polarisation": {"at 53° from a": 1.91, "at 35° from c": 2.19, "along b": 2.26}, "birefringence_at_long_wavelengths": 0.283, "birefringence_at_589_nm": 0.35, "abbe_number": 15, "onset_of_direct_absorption_at_1_per_μm_eV": 3.49, "onset_above_band_gap_eV": 0.3, "onset_of_direct_absorption_at_10_per_μm_eV": 3.53, "direct_absorption_at_589_nm_per_μm": 0, "efficiency_of_an_ideal_solar_cell_0.5_μm_thick_by_direct_absorption_percent": 1.3}, "structure": {"cell": {"a": 9.273, "b": 6.227, "c": 7.797, "beta": 107.84}, "sites": [["Cu", "2a", 0, 0, 0], ["Cu", "4i", 0.4138, 0, 0.1458], ["Te", "4i", 0.1634, 0, 0.7251], ["Cl", "4i", 0.2936, 0, 0.3614], ["O", "4i", 0.3621, 0, 0.8685], ["O", "8j", 0.0818, 0.1958, 0.8608]], "relaxed_in": "r²SCAN+rVV10", "starting_structure": "a calculated one, made by putting other elements into a structure from the Materials Project or the Crystallography Open Database and relaxing it with the learned potential PET-OMat"}, "ground_state": {"method": "r²SCAN+rVV10", "program": "dft", "energy_above_hull_meV_per_atom": 21, "magnetic_order": "antiferromagnetic"}, "notes_on_the_results": {"notes": ["Every transition is moved up by 2.24 eV, which makes the least direct gap 3.40 eV, as in HSE06. The band gap in HSE06 is 3.19 eV, and without phonons nothing is absorbed between the two.", "The transition across r²SCAN+rVV10's least direct gap is forbidden or nearly so: its Kane energy 2|p|²/m is under 0.01 eV. The first transition at that point whose mean Kane energy is 1 eV or more lies 2.43 eV higher.", "The polarisations' onsets lie close together: their spread, from where one reaches 1 per μm to where all do, is 0.07 eV.", "Up to 10 eV, the mean ε₂, smoothed by 0.1 eV, has peaks of 2.8 at 3.9 eV, 4.8 at 6.5 eV and 3.2 at 9.1 eV.", "Sunlight (AM1.5G) offers 1.1 mA/cm² above the band gap of 3.19 eV, of which a film 500 nm thick on a mirror, with no reflection at its front, absorbs 0.5 by direct transitions. With only the radiative loss of a perfect absorber with that gap, a film's efficiency would be 1.3%. That is as uncertain as the absorption near the edge.", "The shift exceeds the gap that it corrects, so the strength of the absorption near the edge is uncertain. Where that absorption is strong, the index is uncertain too, even at long wavelengths. In a magnet one shift for all transitions is crude, and those within an ion's own shell, which colour many such crystals, are missing. Local fields would lower the index and the absorption most for light polarised perpendicular to its layers. In our tests on four layered semiconductors, that index less the one within the layers was 0.2 to 0.6 too high, so a large birefringence may be half the real one, and a small one many times too small or of the wrong sign. If p, d or f levels of Te form a band edge, spin–orbit coupling mixes them, which can brighten a weak or forbidden transition, though not one that parity forbids."]}, "run_times": {"this_property": ["HSE06 single point with band energies (26 atoms, 18 k-points, bands at 7 k-points, spin-polarised): 2.1 min on 16 vCPUs (Intel Xeon).", "r²SCAN+rVV10 single point with independent-particle optics (26 atoms, 96 k-points, 226 bands, k·p interpolation between the k-points, spin-polarised): 79 s on 16 vCPUs (AMD EPYC).", "r²SCAN+rVV10 single point with independent-particle optics (26 atoms, 96 k-points, 1 k-point for the optics, 35 empty bands, spin-polarised): 34 s on 16 vCPUs (AMD EPYC).", "Together these used 63 vCPU-minutes."]}}